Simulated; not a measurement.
{"film": "organosilicate glass (SiCOH) with two methyl groups to three Si", "guest": "Y", "method": "Plane-wave PAW DFT in our DFT code, at Γ, in fixed periodic cells with one added atom of the guest. Many starts were proposed by a learned potential, and r²SCAN found every structure here, with a cutoff of 330 eV, coarse grids and a held total spin. Energies are single points at those structures, with a free spin and the program's search for lower electronic states, in r²SCAN, r²SCAN+rVV10 and PBEsol at 570 eV, and in HSE06 and DD-PBE0 at 510 eV. (The cutoffs are smooth, and the program's warnings quote their upper ends, 10% higher.) Another method may prefer another site, spin or path than r²SCAN's. DD-PBE0 is PBE0 with 1/ε∞ of exact exchange, here 0.48. A full shell with a wide gap was tested for a magnetic state only in r²SCAN. There is no spin–orbit coupling, and no thermal or zero-point term. A cell's highest filled and lowest empty Kohn–Sham levels are given where they lie at the guest, shifted for its images, which can put them outside the gap.", "cells": "The film is modelled by 5 periodic cells, with no surface, which were chosen from 12 for a low energy and a wide gap. Each was built from chosen groups, with no dangling bond, by Wooten, Winer and Weaire's bond switching on our own rough springs, at a chosen 1.45 g/cm³, so its chemistry is assumed, and a deposited film has more defects. The learned potential PET-MAD-S 1.6 then relaxed each, with or without a brief anneal, and kept whichever of 50 or more local disturbances lowered it, and r²SCAN+rVV10 relaxed it to zero stress. This record uses 4 of them.", "check_against_measurements": "We found no measured energy of solution or charge level to check these against. Ten ions' bonds in silica, two silicate glasses and As₂Se₃ were a mean of 3.7% from those in X-ray absorption, and mostly too long, which missed our mark of 3%. The measured ions have compensating charges nearby, which these lack, and six are in a glass of another composition.", "known_errors": "Cells scatter by a median 0.14 eV, and in 10 trials another seed's first search moved the stablest energy by a mean of 0.15 eV (each about 6% of a typical one), and at worst by 0.65 eV. In cells four times as large, 9 energies at charge +1 moved by a mean of 0.02 eV (about 1%), 16 at +2 by 0.10 eV (2%), and 10 at higher charges by 0.25 eV (5%), and at worst by 0.53 eV. About a tenth of charged sites have a potential that is centred away from the guest, and can be further off. VASP's r²SCAN, at the same structures, differed from 21 energies of solution by a mean of 0.04 eV (1.5%). A search twice as hard found a site over 0.1 eV lower for 16 of 81 charges, and ended that much higher for 3. Real films have rarer and deeper sites, and other defects, than a few small cells do, and their density may differ.", "film_alone": {"atoms_in_a_cell": {"Si": 27, "C": 18, "O": 45, "H": 54}, "density_g_per_cm3": 1.6, "r²SCAN_permittivity_at_Γ_as_a_median_of_three_cells": {"static": 3.08, "optical": 2.09}, "gap_at_Γ_eV": {"r²SCAN": 6.3, "r²SCAN+rVV10": 6.16, "PBEsol": 5.66, "HSE06": 7.13, "DD-PBE0": 9.95}}, "definitions": "An energy of solution is that of moving one atom from its own crystal (hcp Y, relaxed in each semilocal method on a dense mesh), or from the vacuum, to the lowest site found in a cell. Any electrons go to or from the middle of that method's gap. A real contact sets another Fermi level, and each eV higher adds the charge × 1 eV, so a negative energy needn't mean that the metal dissolves. A charge is the whole cell's, and needn't be the guest's oxidation state. Its images are corrected by Kumagai and Oba's scheme. Charges from 0 to +2 were tried. A learned potential relaxed over 100 starts in a cell, in its voids and its bonds, and at each charge r²SCAN relaxed the lowest few and some others. In cell 2 r²SCAN also started from low sites found there for Sc. In cell 3 r²SCAN also started from low sites found there for La. In cell 4 r²SCAN also started from low sites found there for Sc. The guest replaces no atom, so a slow reaction with the film could end lower. A charge has values only if r²SCAN leaves no loose electron, hole or spin in the film in at least half of the cells, though the film's own bonds may take up or give a pair of electrons. A level under 0 or over the gap lies in a band. Two of the film's atoms count as bonded up to 0.33 Å over their covalent radii's sum, unless both are Si, Ge, B or P and they share two or more N, O or C neighbours. A bond is listed as broken or made only if their distance also changes by over 0.5 Å, and a metal's contacts with metals, Si or Ge aren't listed.", "stablest_charge_at_mid-gap": {"r²SCAN": "+1", "r²SCAN+rVV10": "+1", "PBEsol": "+1", "HSE06": "+1", "DD-PBE0": "+1"}, "its_mean_energy_of_solution_eV": {"from_its_crystal": {"r²SCAN": -1.2, "r²SCAN+rVV10": -1.39, "PBEsol": -1.06}, "from_the_free_atom": {"r²SCAN": -5.31, "r²SCAN+rVV10": -5.72, "PBEsol": -5.67, "HSE06": -5.21, "DD-PBE0": -5.52}}, "references'_moments_μB": {"the_free_atom": 1.0, "an_atom_of_its_crystal": {"r²SCAN": 0.7, "r²SCAN+rVV10": 0.6, "PBEsol": 0.0}}, "mean_charge_levels_over_the_valence_edge_eV": {"r²SCAN": {"+2/+1": 1.08, "+1/0": 5.19}, "r²SCAN+rVV10": {"+2/+1": 1.12, "+1/0": 5.14}, "PBEsol": {"+2/+1": 0.7, "+1/0": 4.84}, "HSE06": {"+2/+1": 1.74, "+1/0": 6.0}, "DD-PBE0": {"+2/+1": 3.6, "+1/0": 7.82}}, "methods_agree_on": {"the_stablest_charge": true, "the_sign_from_its_crystal": true, "the_sign_from_the_free_atom": true}, "by_charge": {"0": {"mean_from_its_crystal_eV": {"r²SCAN": 0.84, "r²SCAN+rVV10": 0.67, "PBEsol": 0.95}, "mean_from_the_free_atom_eV": {"r²SCAN": -3.27, "r²SCAN+rVV10": -3.66, "PBEsol": -3.66, "HSE06": -2.77, "DD-PBE0": -2.68}, "r²SCAN_lowest_sites": {"cell 1": {"from_its_crystal_eV": 1.01, "film's_bonds_changed": {"broken": {"Si–O": 4, "C–H": 1}, "made": {"Si–H": 1, "Si–O": 2, "Si–C": 1}}, "neighbours_Å": "O 2.10, O 2.13, O 2.44, O 2.48, O 2.62, O 3.03", "guest's_Bader_charge_e": 1.77, "cell's_moment_μB": 1.0, "guest's_Hirshfeld_moment_μB": 0.55, "highest_filled_level": {"over_the_film's_valence_edge_eV": 5.48, "share_on_the_guest": 0.42}, "atoms_within_3.6_Å_of_the_guest_xyz": "O 0.50 2.04 0.08; O -1.81 -0.99 0.52; O 0.71 -1.49 1.81; O -0.65 -0.21 -2.38; O -0.51 0.68 2.48; O 0.04 -2.56 -1.64; Si 0.03 -0.75 3.11; Si -3.31 -0.50 0.57; Si -0.24 -1.71 -2.99; Si -1.11 1.19 -3.12"}, "cell 2": {"from_its_crystal_eV": 0.72, "film's_bonds_changed": {"broken": {"Si–O": 2, "C–H": 1}, "made": {"Si–C": 1, "Si–H": 1}}, "neighbours_Å": "O 2.10, O 2.11, O 2.39, O 2.52, O 2.60, O 2.66, O 2.74", "guest's_Bader_charge_e": 2.03, "cell's_moment_μB": 1.0, "guest's_Hirshfeld_moment_μB": 0.36, "highest_filled_level": {"over_the_film's_valence_edge_eV": 4.93, "share_on_the_guest": 0.31}, "atoms_within_3.6_Å_of_the_guest_xyz": "O -1.33 -0.64 1.49; O 0.88 -1.80 -0.67; O 1.57 -0.43 1.75; O 1.28 1.19 -1.82; O -0.76 2.28 0.98; O -2.29 1.16 -0.69; O -0.67 -0.12 -2.66; Si 2.34 1.04 1.57; Si -2.38 2.11 0.66; Si 0.72 0.52 -3.20; O 3.13 1.33 0.13; Si 0.44 -3.02 -1.57; Si -2.56 -0.21 2.38; Si 2.75 1.82 -1.37"}, "cell 3": {"from_its_crystal_eV": 0.88, "film's_bonds_changed": {"broken": {"Si–O": 2, "C–H": 1}, "made": {"Si–C": 1, "Si–H": 1}}, "neighbours_Å": "O 2.06, O 2.13, O 2.44, O 2.64, O 2.67", "guest's_Bader_charge_e": 1.75, "cell's_moment_μB": 1.0, "guest's_Hirshfeld_moment_μB": 0.54, "highest_filled_level": {"over_the_film's_valence_edge_eV": 5.35, "share_on_the_guest": 0.42}, "atoms_within_3.6_Å_of_the_guest_xyz": "O 0.60 -1.85 -0.67; O 1.20 1.53 -0.88; O -1.57 0.62 -1.77; O -0.09 2.39 1.12; O -2.64 -0.19 0.35; Si 0.82 2.92 -0.19; Si -3.06 0.59 -1.05; Si 1.75 -2.64 -1.44; H 1.12 -0.27 -3.37"}, "cell 4": {"from_its_crystal_eV": 0.76, "film's_bonds_changed": {"broken": {"Si–O": 2}}, "neighbours_Å": "O 2.07, O 2.08, O 2.31, O 2.45, O 2.48, O 2.57, O 2.65", "guest's_Bader_charge_e": 2.3, "cell's_moment_μB": 1.0, "guest's_Hirshfeld_moment_μB": 0.02, "highest_filled_level": {"over_the_film's_valence_edge_eV": 4.52, "share_on_the_guest": 0.0}, "atoms_within_3.6_Å_of_the_guest_xyz": "O -0.16 2.05 -0.26; O 1.00 -1.71 0.63; O -1.62 -0.35 1.60; O 0.55 0.84 2.24; O -1.90 -0.65 -1.47; O 1.97 0.45 -1.59; O 0.31 -1.31 -2.29; H 2.68 -0.51 1.55; Si -0.82 0.15 3.16; Si 1.83 -0.83 -2.62; Si -1.24 -1.78 -2.50; Si -0.52 3.39 0.53; Si -2.79 -1.49 1.49; Si -3.41 -0.10 -1.01; O -3.22 1.43 -0.58"}}}, "+1": {"mean_from_its_crystal_eV": {"r²SCAN": -1.2, "r²SCAN+rVV10": -1.39, "PBEsol": -1.06}, "mean_from_the_free_atom_eV": {"r²SCAN": -5.31, "r²SCAN+rVV10": -5.72, "PBEsol": -5.67, "HSE06": -5.21, "DD-PBE0": -5.52}, "r²SCAN_lowest_sites": {"cell 1": {"from_its_crystal_eV": -1.11, "charge_correction_in_that_eV": 0.59, "film's_bonds_changed": {"broken": {"Si–O": 4, "C–H": 1}, "made": {"Si–H": 1, "Si–O": 2, "Si–C": 1}}, "neighbours_Å": "O 2.02, O 2.08, O 2.37, O 2.44, O 2.61, O 2.67", "guest's_Bader_charge_e": 2.3, "cell's_moment_μB": 0, "atoms_within_3.6_Å_of_the_guest_xyz": "O -1.92 -0.46 0.43; O 0.77 1.92 -0.19; O 0.65 -1.45 1.76; O -0.45 -0.07 -2.40; O -0.33 0.80 2.46; O 0.39 -2.21 -1.43; Si 0.10 -0.66 3.11; Si 0.03 -1.57 -2.92; Si -0.93 1.32 -3.16; Si 1.75 -2.69 1.54; Si -3.52 -0.46 0.39; O 2.90 -1.97 0.67"}, "cell 2": {"from_its_crystal_eV": -1.59, "charge_correction_in_that_eV": 0.52, "film's_bonds_changed": {"broken": {"Si–O": 2, "C–H": 1}, "made": {"Si–C": 1, "Si–H": 1}}, "neighbours_Å": "O 2.06, O 2.06, O 2.40, O 2.50, O 2.56, O 2.56, O 2.63", "guest's_Bader_charge_e": 2.28, "cell's_moment_μB": 0, "highest_filled_level": {"over_the_film's_valence_edge_eV": -0.57, "share_on_the_guest": 0.01}, "atoms_within_3.6_Å_of_the_guest_xyz": "O -1.27 -0.66 1.47; O 0.88 -1.79 -0.52; O 1.62 -0.05 1.77; O 1.27 1.29 -1.73; O -0.60 2.25 1.05; O -2.18 1.19 -0.64; O -0.59 -0.11 -2.56; Si -2.25 2.15 0.72; Si 0.75 0.60 -3.14; O 2.85 1.62 0.27; Si 0.46 -2.99 -1.49; Si 2.55 1.31 1.83; Si -2.47 -0.18 2.42; H 1.15 -2.55 2.07; O -1.02 -2.64 -2.15"}, "cell 3": {"from_its_crystal_eV": -1.09, "charge_correction_in_that_eV": 0.55, "film's_bonds_changed": {"broken": {"Si–O": 2, "C–H": 1}, "made": {"Si–C": 1, "Si–H": 1}}, "neighbours_Å": "O 2.02, O 2.04, O 2.45, O 2.46, O 2.50, O 2.88", "guest's_Bader_charge_e": 2.28, "cell's_moment_μB": 0, "atoms_within_3.6_Å_of_the_guest_xyz": "O -1.92 -0.03 -0.61; O 1.25 -1.36 -0.86; O 1.08 2.20 0.06; O -0.37 1.48 1.94; O 0.01 1.42 -2.06; O -0.37 -1.66 2.32; Si 0.91 2.51 1.69; Si 0.85 2.73 -1.51; H -0.99 -1.35 -2.84; Si -3.37 0.63 -0.82"}, "cell 4": {"from_its_crystal_eV": -1.01, "charge_correction_in_that_eV": 0.55, "film's_bonds_changed": {"broken": {"Si–O": 2, "C–H": 1}, "made": {"Si–C": 1, "Si–H": 1}}, "neighbours_Å": "O 2.05, O 2.11, O 2.43, O 2.43, H 2.49, O 2.51, O 2.75", "guest's_Bader_charge_e": 2.26, "cell's_moment_μB": 0, "highest_filled_level": {"over_the_film's_valence_edge_eV": -0.82, "share_on_the_guest": 0.01}, "lowest_empty_level": {"over_the_film's_valence_edge_eV": 5.12, "share_on_the_guest": 0.37}, "atoms_within_3.6_Å_of_the_guest_xyz": "O -1.05 -0.90 1.51; O -1.06 -0.94 -1.56; O -1.23 2.10 0.07; O 1.26 -1.76 -1.11; H 0.00 1.56 -1.94; O 1.06 1.03 2.02; O 2.71 0.22 -0.45; Si -0.16 -2.19 -1.98; Si -0.85 2.70 -1.48; Si 2.77 -1.17 -1.36; O 2.13 -1.35 2.34; Si 1.43 -0.15 3.16; Si -1.07 -1.52 2.98"}}}, "+2": {"mean_from_its_crystal_eV": {"r²SCAN": 0.87, "r²SCAN+rVV10": 0.57, "PBEsol": 1.07}, "mean_from_the_free_atom_eV": {"r²SCAN": -3.24, "r²SCAN+rVV10": -3.76, "PBEsol": -3.55, "HSE06": -3.38, "DD-PBE0": -4.15}, "r²SCAN_lowest_sites": {"cell 1": {"from_its_crystal_eV": 0.79, "charge_correction_in_that_eV": 2.04, "film's_bonds_changed": "none", "neighbours_Å": "H 2.31, O 2.36, O 2.41, O 2.43, H 2.45, O 2.56, O 2.56", "guest's_Bader_charge_e": 1.73, "cell's_moment_μB": 1.0, "guest's_Hirshfeld_moment_μB": 0.7, "highest_filled_level": {"over_the_film's_valence_edge_eV": 2.01, "share_on_the_guest": 0.6}, "lowest_empty_level": {"over_the_film's_valence_edge_eV": 3.4, "share_on_the_guest": 0.55}, "atoms_within_3.6_Å_of_the_guest_xyz": "H -0.18 1.88 1.33; O -1.67 -0.20 -1.66; O -0.60 -1.21 2.00; O 1.64 -1.45 1.06; H 1.48 1.89 0.47; O -0.53 -2.28 -1.02; O -0.51 1.98 -1.55; C 0.86 2.26 1.30; Si -1.14 -1.61 -2.40; Si 0.61 -2.35 2.01; Si -1.90 1.34 -2.18; H 1.34 1.99 2.23; H 3.34 0.60 -0.46; O 0.08 -1.17 -3.34; Si -2.08 -0.94 2.72"}, "cell 2": {"from_its_crystal_eV": 0.89, "charge_correction_in_that_eV": 2.11, "film's_bonds_changed": "none", "neighbours_Å": "O 2.40, O 2.42, O 2.46, O 2.48, O 2.50, O 2.52, O 2.53, O 2.56", "guest's_Bader_charge_e": 1.75, "cell's_moment_μB": 1.0, "guest's_Hirshfeld_moment_μB": 0.6, "highest_filled_level": {"over_the_film's_valence_edge_eV": 2.81, "share_on_the_guest": 0.56}, "atoms_within_3.6_Å_of_the_guest_xyz": "O -2.03 1.20 -0.42; O -0.81 -0.95 2.08; O 1.27 1.42 -1.55; O 2.24 0.80 0.71; O -0.46 -0.16 -2.45; O 0.96 -2.19 0.79; O -0.41 2.10 1.35; O -0.85 -2.20 -1.02; Si 0.60 -1.80 2.35; Si -2.05 1.96 1.07; Si 0.94 0.54 -2.91; Si 0.55 -3.00 -0.61; Si -1.48 -1.46 -2.38; Si 2.63 1.71 -0.64; O 1.69 -0.68 2.78; Si 2.46 0.68 2.35; O -2.68 0.89 2.11; O -2.89 -0.80 -1.92"}, "cell 3": {"from_its_crystal_eV": 1.08, "charge_correction_in_that_eV": 2.07, "film's_bonds_changed": "none", "neighbours_Å": "O 2.38, O 2.47, O 2.51, O 2.52, O 2.62, H 2.70, O 2.70", "guest's_Bader_charge_e": 1.76, "cell's_moment_μB": 1.0, "guest's_Hirshfeld_moment_μB": 0.71, "highest_filled_level": {"over_the_film's_valence_edge_eV": 1.84, "share_on_the_guest": 0.63}, "lowest_empty_level": {"over_the_film's_valence_edge_eV": 3.17, "share_on_the_guest": 0.65}, "atoms_within_3.6_Å_of_the_guest_xyz": "O -0.07 -1.32 1.97; O 2.05 -0.10 -1.37; O -1.45 0.71 1.93; O -0.56 2.39 -0.57; O 1.77 1.93 0.08; H -0.44 0.78 -2.54; O 0.18 -2.70 -0.05; Si 2.95 0.83 -0.26; Si -0.80 -0.32 3.05; Si 0.95 3.07 -0.82; H 2.74 -0.54 1.81; Si -0.06 -2.95 1.58; C -1.18 0.63 -3.34"}, "cell 4": {"from_its_crystal_eV": 0.73, "charge_correction_in_that_eV": 2.07, "film's_bonds_changed": "none", "neighbours_Å": "O 2.34, O 2.38, O 2.39, O 2.45, O 2.48, O 2.51, O 2.99", "guest's_Bader_charge_e": 1.72, "cell's_moment_μB": 1.0, "guest's_Hirshfeld_moment_μB": 0.69, "highest_filled_level": {"over_the_film's_valence_edge_eV": 2.11, "share_on_the_guest": 0.6}, "atoms_within_3.6_Å_of_the_guest_xyz": "O 0.42 0.30 2.28; O -1.76 -1.49 -0.60; O 0.60 -2.08 -1.01; O -2.23 0.42 0.92; O 2.40 -0.63 -0.13; O 1.77 1.71 -0.45; O 0.24 2.68 1.30; Si -2.92 -1.04 0.50; Si -0.90 -2.74 -1.33; Si 2.25 -1.98 -1.07; Si 3.15 0.86 -0.13; Si 0.01 1.89 2.69; Si 1.11 3.17 -0.01; H -0.81 3.10 -1.52; Si 0.45 -0.95 3.41"}}}}, "doubts": ["The cells are too small for a higher charge, which may be stabler."], "run_times": ["the guest's starting places, by geometry alone, 4 runs: 17 to 20 s each on 4 vCPUs (AMD EPYC).", "relaxations with a learned potential, and not DFT, 24 runs (145 atoms): 4 to 56 s each on one shared H100.", "relaxations at each charge, in r²SCAN at the searches' cutoff, in our DFT code, 4 runs (145 atoms): 113 to 136 s each on one H200.", "relaxations at each charge, in r²SCAN at the searches' cutoff, in our DFT code, 12 runs (145 atoms): 212 to 1,832 s each on 4 vCPUs (AMD EPYC, AMD EPYC 9755, Intel Xeon).", "single points in r²SCAN, then r²SCAN+rVV10, then PBEsol, with the search for lower states, in our DFT code, 16 runs (144 to 145 atoms): 49 to 498 s each on 8 vCPUs (AMD EPYC, AMD EPYC 9755, Intel Xeon).", "single points in HSE06, then DD-PBE0, with the search for lower states, in our DFT code, 4 runs (144 atoms): 18 to 22 s each on one H200.", "relaxations of the film with the guest taken out, in r²SCAN at the searches' cutoff, in our DFT code, 9 runs (144 atoms): 253 to 1,004 s each on 4 vCPUs (AMD EPYC 9755, Intel Xeon).", "single points in r²SCAN, with the search for lower states, in our DFT code, 8 runs (144 atoms): 74 to 209 s each on 8 vCPUs (AMD EPYC, AMD EPYC 9755).", "single points in HSE06, then DD-PBE0, with the search for lower states, in our DFT code, 4 runs (145 atoms): 609 to 1,803 s each on 16 vCPUs (AMD EPYC, AMD EPYC 9755, Intel Xeon, Intel Xeon 6975P-C).", "single points in HSE06, then DD-PBE0, with the search for lower states, in our DFT code, 8 runs (145 atoms): 25 to 48 s each on one H100.", "the free atom in r²SCAN, in our DFT code (1 atoms): 145 s on 8 vCPUs (AMD EPYC).", "the free atom in r²SCAN+rVV10, in our DFT code (1 atoms): 207 s on 8 vCPUs (AMD EPYC).", "the free atom in PBEsol, in our DFT code (1 atoms): 84 s on 8 vCPUs (AMD EPYC).", "the free atom in HSE06, in our DFT code (1 atoms): 171 s on 8 vCPUs (AMD EPYC).", "the free atom in DD-PBE0, in our DFT code (1 atoms): 486 s on 8 vCPUs (AMD EPYC).", "the guest's own crystal, relaxed in r²SCAN, in our DFT code (2 atoms): 64 s on 8 vCPUs (AMD EPYC).", "the guest's own crystal, relaxed in r²SCAN+rVV10, in our DFT code (2 atoms): 63 s on 8 vCPUs (AMD EPYC).", "the guest's own crystal, relaxed in PBEsol, in our DFT code (2 atoms): 26 s on 8 vCPUs (AMD EPYC)."]}